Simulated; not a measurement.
{"material": "amorphous Hf₆₄Al₃₆ oxide", "nominal_atomic_percent": {"Al": 12.77, "Hf": 22.7, "O": 64.54}, "how_its_cells_were_made": "The learned potential PET-MAD-S 1.6 cooled 6 melts of about 100 atoms (starting temperature 4200 to 4500 K) at 91 to 98 K/ps, with its pressure corrected to DFT's, to 45% of their starting temperature, and then to 300 K in a few ps. VASP, in r²SCAN+rVV10 without spin, then relaxed each glass's atoms and volume at 0 K. Springs kept the hot anions from pairing. So fast a quench leaves more disorder than a real glass has, and the composition may really crystallise or unmix.", "cell": "Number 2 of 6. One cell's values scatter about the glass's.", "atoms_in_the_cell": {"Al": 12, "Hf": 22, "O": 62}, "structure": {"method": "A learned potential's quench, last relaxed in r²SCAN+rVV10 by our DFT code.", "cubic_cell_side_angstrom": 10.422, "positions_angstrom": {"Al": [[7.81, 5.07, 9.45], [9.7, 10.31, 6.66], [2.08, 9.52, 6.27], [3.1, 3.54, 8.9], [9.06, 3.9, 3.44], [5.41, 7.07, 9.04], [6.8, 3.96, 5.61], [0.24, 7.57, 6.51], [6.39, 9.73, 3.12], [5.72, 2.7, 0.05], [8.08, 2.3, 8.18], [7.21, 1.05, 5.5]], "Hf": [[8.37, 1.41, 1.04], [1.28, 2.24, 5.34], [9.84, 4.73, 6.72], [3.82, 5.19, 6.35], [6.31, 9.6, 10.32], [1.4, 5.19, 4.0], [6.24, 5.95, 1.53], [0.69, 1.74, 8.68], [3.04, 0.36, 3.25], [7.02, 6.9, 4.97], [3.3, 5.11, 1.21], [3.47, 7.75, 3.4], [2.32, 6.87, 8.98], [4.36, 1.71, 6.67], [0.05, 6.38, 1.24], [5.6, 2.74, 3.22], [3.32, 10.32, 9.34], [8.85, 7.73, 8.97], [9.63, 9.46, 3.58], [0.97, 2.3, 1.44], [5.04, 8.76, 6.49], [1.02, 9.4, 0.85]], "O": [[4.02, 1.87, 2.61], [5.01, 4.43, 2.28], [4.12, 3.53, 10.37], [1.6, 3.08, 9.98], [8.65, 3.97, 8.38], [9.25, 1.06, 7.89], [3.11, 1.33, 5.21], [5.88, 0.33, 6.48], [4.42, 6.71, 2.0], [0.37, 8.89, 5.16], [5.17, 8.87, 8.76], [0.52, 3.07, 7.12], [10.1, 6.36, 7.87], [4.08, 6.19, 9.89], [2.99, 6.31, 4.82], [9.95, 0.18, 1.82], [2.87, 1.83, 8.24], [8.83, 6.04, 0.09], [9.4, 2.72, 2.19], [9.49, 8.7, 7.3], [1.96, 6.43, 2.48], [7.44, 2.52, 6.54], [0.31, 6.14, 5.46], [5.27, 7.83, 4.62], [7.45, 3.53, 3.99], [6.23, 7.63, 0.32], [7.33, 6.2, 3.06], [5.29, 2.89, 5.26], [7.23, 10.15, 1.6], [6.9, 8.14, 6.53], [9.97, 5.28, 2.82], [6.49, 0.86, 3.92], [6.63, 2.33, 1.55], [0.97, 0.51, 6.59], [2.47, 5.05, 7.99], [1.24, 10.38, 9.35], [10.27, 3.66, 4.73], [3.22, 9.22, 4.96], [2.2, 0.7, 1.14], [2.06, 9.06, 2.59], [4.69, 9.48, 2.71], [1.59, 5.75, 0.07], [1.77, 8.05, 7.27], [2.44, 3.91, 5.29], [1.93, 3.88, 2.29], [0.19, 7.92, 10.05], [4.49, 3.57, 7.59], [4.93, 0.81, 10.14], [7.11, 6.47, 8.62], [3.5, 10.08, 7.31], [10.14, 8.1, 2.18], [2.78, 8.59, 10.2], [5.7, 5.39, 5.6], [7.78, 8.74, 3.83], [1.15, 1.36, 3.52], [9.91, 1.9, 10.29], [8.12, 5.23, 5.85], [8.07, 9.46, 9.53], [7.17, 1.9, 9.61], [4.33, 6.95, 7.44], [8.85, 0.41, 5.21], [6.59, 4.45, 0.07]]}}, "density": {"method": "The volume that VASP's r²SCAN+rVV10 gave after the learned potential's quench.", "known_error": "It was 4% from the measured density (root mean square) in 45 oxide glasses and dense films.", "g_per_cm3": 7.69}, "thermal_conductivity": {"method": "Calculated by the harmonic theory of Allen and Feldman, in r²SCAN+rVV10 without spin, by our plane-wave PAW DFT code. That relaxed the cell's atoms again at its volume, to 0.003 eV/Å, and found its force constants by perturbation theory, at 500 eV and Γ. They were interpolated to 4×4×4 wavevectors, with the long-ranged forces of the Born charges. A mode's diffusivity sums its couplings to the others by the heat flux, and we gave that sum's delta function a Gaussian's standard deviation of 1.3 meV, which is four spacings of the lower half of the modes. The modes have Bose–Einstein statistics, and the structure is frozen at every temperature. Anharmonicity, the long free paths of sound waves, any electrons' heat and a film's interfaces are left out.", "known_error": "It usually reads low, and it failed its check on films. For about 55 bulk oxide glasses at room temperature, it gave a median 0.8 of the measured value, and 0.65 to 1.1 for eight in ten. About a quarter of those were measured as diffusivities, which we multiplied by our own heat capacities. For 19 oxide and nitride films the median was 0.8 too, but that range was 0.5 to 1.6, and it predicted the changes between one laboratory's films no better than assuming none. In–Zn and In–Ga–Zn oxides read 0.45 to 0.75, and no oxide of Hf or Zr could be checked. Other temperatures are nearly unchecked, and the cold values can be much lower still, as Si₃N₄'s was at 100 K.", "cautions": ["Some of these results are doubtful; see the notes after them."], "at_300_k_w_per_m_k": 0.863, "along_x_y_and_z_at_300_k_w_per_m_k": [0.837, 0.942, 0.811], "by_temperature_w_per_m_k": {"100 K": 0.378, "150 K": 0.548, "200 K": 0.684, "250 K": 0.787, "300 K": 0.863, "400 K": 0.962, "500 K": 1.02, "600 K": 1.05}, "notes_on_the_results": {"cautions": ["In this cell, some interpolated modes away from Γ are imaginary, and are left out."]}}, "dielectric_response": {"method": "Perturbation theory in r²SCAN+rVV10 by our DFT code, on a shifted 2×2×2 mesh, with the ions' part from the harmonic modes at Γ. One soft mode can dominate that part in a cell.", "known_error": "These weren't themselves checked against measurements. In 356 oxide cells both constants were a median 2% above those of a method in VASP, whose static constant erred by about 25% against measured oxides. That one was 1.6 to 1.8 times too high for five of nine films with much La or Zr, and only 0.4 to 0.6 of the four highest measured constants, those of Nb₂O₅, SrTa₂O₆, LaLuO₃ and a bismuth borate.", "electronic_dielectric_constant": 3.92, "static_dielectric_constant": 18.0, "mean_born_charges_e": {"Al": 2.97, "Hf": 4.87, "O": -2.3}}, "run_times": ["r²SCAN+rVV10 relaxation, perturbation theory with a field and Allen–Feldman sums in our DFT code (96 atoms): 608 s on 16 vCPUs (AMD EPYC)."]}